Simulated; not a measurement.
{"material": "amorphous SiO₂/largely crystalline HfO₂ with an oxide layer of 50% Ba and 50% Ta", "family": "dipole layers between amorphous silica and largely crystalline hafnia", "design": {"dopant": "Ta", "codopant": "Ba", "share": 50}, "added_cations_1e14_per_cm2": {"Ba": 3.63, "Ta": 3.63}, "method": "Learned potentials made this structure. NEP89 quenched the two films, and PET-MAD relaxed them, and then, with every mass set to 25 u, melted the middle of the stack at 5000 K, held it at 3200 K for 4.5 ps, cooled it to 1400 K in 9 ps and then to 100 K, and relaxed it. r²SCAN at 500 eV (PAW, Γ point, dipole correction) then relaxed it for up to 12 steps, towards 0.12 eV/Å. Atoms tagged 0 stayed where the potentials put them, and those tagged 2 moved as one body. The undoped stacks' and crystalline oxides' values were calculated beforehand in the DFT code, with the same PAW files. A threshold shift is the vacuum step of a blank, which is the same stack with a layer of HfO₂, less this stack's.", "check_against_measurements": "This method missed its check: for six elements, differences between mean shifts were 0.32 V off, where 0.25 was allowed and predicting no change gives 0.44. That supports a large change's direction, and not its size. The other quantities are unchecked. No measured shift was compared for Ba.", "limits": "There is no silicon channel, gate metal or fixed charge, and the layer was put at the interface by hand. The potentials have no explicit long-range electrostatics. PET-MAD's energies favour large dipoles more than r²SCAN's do, so it probably exaggerates differences between layers. The slab's free faces can set its gap. The melt's height is fixed by an assumed volume for each oxide, which the added thickness mostly repeats.", "note": "This is one small glass. Its step scatters from glass to glass by 0.6 to 1.2 V, depending on the layer, so only the mean of many is a prediction. A state's shares are as the DFT code divides it among the atoms, and another division would give other shares.", "zero_of_the_shifts": "The blank only adds HfO₂ to HfO₂, which should shift nothing, yet its vacuum step lies 0.26 ± 0.05 V from that of the stack with no layer, for an unknown cause. So the zero of these shifts is unsure by about that much, and those from the blank were mostly more negative than the measured ones.", "threshold_shift_of_all_cells_V": {"mean": -0.731, "standard_error": 0.082, "cells": 128, "mean_from_the_stack_with_no_layer": -0.466}, "r2SCAN": {"vacuum_step_hafnia_less_silica_eV": 0.522, "slab_gap_eV": 3.584, "highest_filled_state_shares": {"O": 0.95, "Si": 0.0, "Hf": 0.05, "Ta": 0.0, "Ba": 0.0}, "lowest_empty_state_shares": {"O": 0.7, "Si": 0.23, "Hf": 0.0, "Ta": 0.01, "Ba": 0.05}, "threshold_shift_V": -1.812, "largest_force_left_eV_per_angstrom": 0.144, "dopants": {"Ba": {"effective_coordination_number": 5.31, "oxygen_bond_angstrom": 2.723, "share_of_its_oxygens_on_Si": 0.37, "share_of_its_oxygens_on_Hf": 0.58}, "Ta": {"effective_coordination_number": 4.55, "oxygen_bond_angstrom": 1.91, "share_of_its_oxygens_on_Si": 0.06, "share_of_its_oxygens_on_Hf": 0.72}}, "Si_O_Si_bridges": 45, "oxygens_on_one_Si": 6, "O_O_bonds": 0}, "structure_from_the_learned_potentials": {"cell_angstrom": [10.5, 10.5, 30.0], "elements": "O O O Si O Si Si Si Si O O O Si O O Si O O Si O Si O O Si O Si O Si O Si O O O O O Si O O Si O Si O O O O O O Si O O O O O O O Si O Si Si Si Si O Si O O O O O Si O O O O Hf O Hf Hf O O O O O O O O O Hf Hf O O O Hf O Hf O O O O Hf O Hf O O O Hf O Hf Hf O O O O Hf Hf Hf O Hf Hf O Hf O O O Hf Hf Hf O O O Hf O Hf O O O O O O O O Hf O O O O O O Ta O O O O Ta Ta Ba Ba O O Ta Ba O O Ba O O O", "tags": "1010011110010111110000110000100011111101010100100001000111101011010101002212212212222111212111222221221121112122122111121111221212211121211112221111111111111111111111", "positions_angstrom": [[10.055, 1.034, 14.77], [8.64, 5.703, 7.675], [1.348, 9.944, 9.645], [5.654, 4.928, 6.865], [6.681, 10.021, 8.974], [5.796, 0.808, 9.182], [9.424, 2.371, 14.181], [0.503, 2.631, 11.55], [1.63, 4.809, 9.406], [6.353, 4.644, 8.311], [8.553, 8.902, 7.557], [7.821, 2.323, 14.392], [1.719, 0.686, 8.656], [7.178, 5.185, 14.669], [6.404, 6.175, 11.395], [0.096, 10.195, 10.719], [6.297, 1.108, 12.796], [1.888, 2.214, 12.358], [2.967, 1.622, 6.087], [2.766, 3.223, 5.776], [8.082, 9.222, 9.054], [2.188, 3.916, 8.145], [7.58, 7.841, 9.796], [3.056, 1.595, 11.386], [8.873, 7.211, 5.528], [7.969, 4.474, 8.522], [9.904, 9.843, 5.516], [2.728, 4.519, 6.729], [8.754, 5.696, 12.416], [0.227, 0.651, 6.057], [0.451, 7.987, 6.897], [4.494, 1.259, 5.593], [6.775, 3.692, 12.046], [9.215, 9.834, 9.951], [8.253, 4.565, 10.086], [3.42, 7.136, 9.473], [2.334, 1.686, 9.93], [5.034, 7.128, 9.316], [8.563, 2.838, 6.134], [9.917, 2.926, 12.716], [8.208, 5.837, 6.104], [6.456, 1.774, 10.279], [2.876, 1.287, 7.681], [7.546, 10.24, 14.942], [8.455, 3.114, 7.748], [5.592, 3.574, 6.0], [4.646, 6.238, 15.384], [9.53, 8.482, 6.343], [0.432, 0.506, 7.672], [6.58, 5.996, 6.057], [1.726, 0.815, 5.394], [3.13, 8.263, 10.624], [4.114, 5.325, 6.991], [0.811, 6.047, 8.683], [7.326, 1.817, 5.718], [6.162, 7.453, 10.443], [4.378, 2.506, 11.597], [6.006, 2.313, 11.737], [4.13, 9.507, 10.946], [1.43, 6.865, 7.431], [6.764, 1.074, 14.384], [1.761, 5.754, 6.28], [7.622, 5.018, 11.548], [0.828, 3.967, 10.57], [8.563, 4.352, 5.448], [2.856, 5.704, 10.065], [5.712, 1.647, 7.832], [4.436, 0.044, 9.712], [5.797, 2.002, 6.261], [0.308, 9.378, 12.046], [2.737, 7.598, 8.062], [9.898, 2.016, 5.753], [8.18, 3.196, 22.792], [9.654, 10.196, 24.177], [6.711, 6.656, 18.784], [9.656, 3.196, 24.177], [1.817, 8.445, 23.073], [0.313, 9.55, 16.346], [0.45, 4.944, 24.544], [2.93, 6.695, 22.789], [6.652, 3.279, 18.809], [5.651, 6.697, 22.595], [8.509, 1.447, 24.605], [3.258, 4.946, 24.603], [8.178, 6.699, 22.793], [1.85, 2.836, 16.07], [2.95, 1.714, 19.216], [0.163, 10.248, 20.379], [0.449, 8.446, 24.547], [9.061, 6.321, 19.574], [5.65, 10.196, 22.596], [5.561, 9.967, 20.505], [1.13, 5.021, 20.872], [5.511, 3.013, 20.492], [0.403, 3.195, 22.589], [5.698, 1.445, 24.552], [2.932, 3.196, 22.788], [8.509, 8.448, 24.605], [4.404, 3.194, 24.179], [1.638, 1.616, 20.948], [7.067, 1.447, 23.081], [3.256, 1.446, 24.602], [1.71, 10.392, 19.051], [4.148, 1.367, 17.636], [7.068, 4.947, 23.079], [7.272, 0.966, 17.322], [0.302, 6.878, 20.469], [0.139, 7.602, 16.693], [0.401, 10.194, 22.59], [6.819, 4.71, 20.899], [0.401, 6.696, 22.59], [8.51, 4.948, 24.604], [2.729, 8.534, 19.011], [7.065, 8.447, 23.082], [1.819, 4.944, 23.073], [6.248, 9.54, 18.612], [9.017, 10.493, 16.535], [8.21, 1.755, 19.033], [9.071, 10.307, 18.789], [4.401, 10.195, 24.18], [9.564, 8.548, 20.519], [4.386, 1.198, 20.511], [6.914, 1.399, 20.7], [7.965, 8.318, 19.163], [1.818, 1.446, 23.073], [9.654, 6.696, 24.176], [6.999, 8.636, 20.958], [5.698, 4.945, 24.549], [0.081, 5.252, 16.94], [4.401, 6.694, 24.179], [5.653, 3.195, 22.595], [5.395, 10.474, 16.935], [3.926, 3.497, 19.464], [1.569, 8.438, 20.911], [3.256, 8.446, 24.601], [4.115, 8.735, 20.327], [0.449, 1.447, 24.544], [10.415, 1.341, 10.787], [9.621, 1.477, 20.573], [0.924, 7.475, 18.571], [0.302, 3.181, 20.525], [2.929, 10.196, 22.789], [8.178, 10.197, 22.792], [5.697, 8.446, 24.554], [9.826, 3.657, 15.141], [5.447, 1.335, 15.283], [9.167, 3.66, 19.376], [3.709, 7.581, 16.216], [8.72, 8.342, 17.18], [1.329, 3.041, 18.734], [1.932, 7.581, 15.501], [3.524, 9.378, 17.35], [7.629, 5.107, 19.193], [8.702, 5.188, 15.587], [2.082, 0.367, 15.047], [5.06, 3.895, 16.662], [9.488, 6.846, 15.071], [7.861, 4.86, 17.209], [0.45, 3.372, 17.054], [0.366, 7.003, 12.708], [3.506, 6.891, 17.923], [5.01, 8.945, 15.52], [6.624, 7.622, 14.065], [9.698, 1.916, 17.318], [5.518, 8.698, 11.382], [3.406, 0.059, 11.971]]}, "structure_after_r2SCAN": {"cell_angstrom": [10.5, 10.5, 30.0], "elements": "O O O Si O Si Si Si Si O O O Si O O Si O O Si O Si O O Si O Si O Si O Si O O O O O Si O O Si O Si O O O O O O Si O O O O O O O Si O Si Si Si Si O Si O O O O O Si O O O O Hf O Hf Hf O O O O O O O O O Hf Hf O O O Hf O Hf O O O O Hf O Hf O O O Hf O Hf Hf O O O O Hf Hf Hf O Hf Hf O Hf O O O Hf Hf Hf O O O Hf O Hf O O O O O O O O Hf O O O O O O Ta O O O O Ta Ta Ba Ba O O Ta Ba O O Ba O O O", "tags": "1010011110010111110000110000100011111101010100100001000111101011010101002212212212222111212111222221221121112122122111121111221212211121211112221111111111111111111111", "positions_angstrom": [[9.821, 1.546, 14.716], [8.64, 5.703, 7.675], [1.327, 9.955, 9.647], [5.654, 4.928, 6.865], [6.681, 10.021, 8.974], [5.772, 0.793, 9.163], [9.245, 2.859, 14.053], [0.439, 2.695, 11.487], [1.645, 4.827, 9.396], [6.353, 4.644, 8.311], [8.553, 8.902, 7.557], [7.629, 2.859, 14.195], [1.719, 0.686, 8.656], [6.682, 5.754, 14.457], [6.455, 6.304, 11.438], [0.067, 10.253, 10.708], [6.205, 1.298, 12.734], [1.805, 2.254, 12.32], [2.967, 1.622, 6.087], [2.766, 3.223, 5.776], [8.082, 9.222, 9.054], [2.188, 3.916, 8.145], [7.582, 7.853, 9.78], [2.986, 1.643, 11.358], [8.873, 7.211, 5.528], [7.969, 4.474, 8.522], [9.904, 9.843, 5.516], [2.728, 4.519, 6.729], [8.693, 5.594, 12.618], [0.227, 0.651, 6.057], [0.451, 7.987, 6.897], [4.494, 1.259, 5.593], [6.618, 3.823, 11.912], [9.199, 9.864, 9.941], [8.246, 4.658, 10.098], [3.425, 7.149, 9.476], [2.284, 1.701, 9.9], [5.038, 7.153, 9.323], [8.563, 2.838, 6.134], [9.827, 3.125, 12.554], [8.208, 5.837, 6.104], [6.389, 1.805, 10.232], [2.876, 1.287, 7.681], [7.303, 10.807, 14.954], [8.455, 3.114, 7.748], [5.592, 3.574, 6.0], [4.237, 6.935, 15.148], [9.53, 8.482, 6.343], [0.432, 0.506, 7.672], [6.58, 5.996, 6.057], [1.726, 0.815, 5.394], [3.117, 8.28, 10.618], [4.114, 5.325, 6.991], [0.811, 6.047, 8.683], [7.326, 1.817, 5.718], [6.16, 7.516, 10.445], [4.269, 2.608, 11.489], [5.891, 2.435, 11.629], [4.091, 9.553, 10.897], [1.43, 6.865, 7.431], [6.577, 1.608, 14.307], [1.761, 5.754, 6.28], [7.589, 5.095, 11.584], [0.826, 3.988, 10.512], [8.563, 4.352, 5.448], [2.881, 5.709, 10.04], [5.712, 1.647, 7.832], [4.392, 0.034, 9.624], [5.797, 2.002, 6.261], [0.279, 9.488, 12.058], [2.737, 7.598, 8.062], [9.898, 2.016, 5.753], [7.861, 4.109, 22.542], [9.335, 11.108, 23.927], [6.427, 7.473, 18.408], [9.336, 4.108, 23.927], [1.497, 9.358, 22.824], [0.066, 10.163, 16.271], [0.13, 5.856, 24.294], [2.61, 7.608, 22.539], [6.372, 4.145, 18.496], [5.331, 7.61, 22.345], [8.189, 2.36, 24.355], [2.938, 5.858, 24.353], [7.859, 7.612, 22.543], [1.674, 3.578, 15.869], [2.664, 2.566, 19.028], [-0.161, 11.111, 20.16], [0.13, 9.359, 24.297], [8.729, 7.178, 19.36], [5.33, 11.109, 22.346], [5.262, 10.917, 20.265], [0.824, 5.9, 20.636], [5.232, 3.923, 20.22], [0.084, 4.108, 22.339], [5.378, 2.358, 24.302], [2.612, 4.109, 22.538], [8.19, 9.361, 24.356], [4.084, 4.107, 23.929], [1.332, 2.501, 20.704], [6.748, 2.36, 22.831], [2.937, 2.359, 24.352], [1.369, 11.265, 18.796], [3.896, 2.054, 17.49], [6.749, 5.859, 22.829], [7.0, 1.785, 17.095], [-0.034, 7.738, 20.258], [-0.246, 8.219, 16.527], [0.081, 11.107, 22.34], [6.54, 5.597, 20.585], [0.082, 7.609, 22.34], [8.191, 5.861, 24.354], [2.36, 9.401, 18.76], [6.746, 9.36, 22.832], [1.5, 5.857, 22.824], [5.97, 10.346, 18.394], [8.804, 11.15, 16.46], [7.935, 2.628, 18.749], [8.749, 11.1, 18.605], [4.081, 11.108, 23.93], [9.241, 9.404, 20.342], [4.073, 2.148, 20.366], [6.603, 2.298, 20.406], [7.644, 9.126, 18.998], [1.498, 2.359, 22.823], [9.335, 7.609, 23.926], [6.642, 9.517, 20.723], [5.379, 5.858, 24.299], [-0.022, 6.001, 16.564], [4.082, 7.607, 23.929], [5.334, 4.108, 22.345], [5.133, 11.196, 16.755], [3.679, 4.338, 19.108], [1.245, 9.318, 20.648], [2.937, 9.358, 24.351], [3.758, 9.776, 20.014], [0.13, 2.359, 24.294], [10.365, 1.397, 10.727], [9.32, 2.356, 20.3], [0.611, 8.222, 18.356], [0.004, 4.063, 20.272], [2.609, 11.109, 22.54], [7.858, 11.11, 22.543], [5.378, 9.358, 24.304], [9.633, 4.218, 14.892], [5.207, 1.987, 15.061], [8.896, 4.533, 19.091], [3.36, 8.292, 16.029], [8.423, 9.067, 17.011], [1.074, 3.901, 18.512], [1.575, 8.218, 15.286], [3.101, 10.151, 17.032], [7.344, 5.935, 18.848], [8.345, 5.737, 15.088], [1.86, 1.018, 15.093], [4.706, 4.569, 16.367], [9.062, 7.47, 14.801], [7.788, 5.647, 16.855], [0.235, 4.139, 16.799], [0.472, 7.223, 12.968], [3.205, 7.699, 17.758], [4.748, 9.602, 15.402], [6.385, 8.345, 14.06], [9.491, 2.672, 17.149], [5.502, 8.792, 11.331], [3.393, 0.122, 11.912]]}, "run_times": ["melt and quench of 2 cells with the learned potential PET-MAD, 64 runs (166 atoms): 1,967 to 9,373 s each on 4 vCPUs (AMD EPYC, Intel Xeon).", "r²SCAN relaxation, 128 runs (166 atoms): 128 to 1,095 s each on 16 vCPUs (AMD EPYC, Intel Xeon).", "HSE06 single point, 4 runs (166 atoms): 546 to 1,048 s each on 16 vCPUs (AMD EPYC, Intel Xeon)."]}